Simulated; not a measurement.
{"formula": "K2W3O9(TeO3)", "space_group": "P2_1/c", "property": "relaxed structure and formation energy", "method": {"name": "r²SCAN", "program": "our DFT code", "known_error": "On oxides and halides in our tests, it missed measured formation enthalpies by 0.07 eV per atom and volumes by 1% on average. Its competing phases and elements may have used any of our builds. Put on one zero, their energies agreed within 0.13 meV per atom in nine of ten, but about one magnetic run in fifty ended in another state."}, "notes": ["DFT took every step of the relaxation. No distortion of lower symmetry was looked for, except any that an order of spins or orbitals brings, so the crystal may be unstable against one.", "The values with spin–orbit coupling rest on a further run, with no atom moved. All the others leave it out. In our tests on six compounds, our DFT code and VASP differed by 0.01 eV per atom on average in the coupling's effect on the formation energy.", "The hull is built from a list of measured and predicted phases of these elements, in the same method. Most of those were relaxed by a learned potential and then loosely by DFT, which in a few left the potential's cell as it was.", "In our tests the cohesive energies of 22 transition metals missed by 0.4 eV per atom on average, and a compound carries its elements' errors in proportion.", "A label such as K1 counts that element's sites, in the structure's order.", "The formation energy is relative to bcc K, bcc W, trigonal Te and O₂ molecules.", "The gap in r²SCAN is typically 20 to 30% too narrow, by our tests.", "With spin–orbit coupling a gap in r²SCAN is usually too narrow, so it needn't be nearer the real one than the gap without."], "caution": "Some of these results are doubtful; see the notes after them.", "values": {"formation_energy_eV_per_atom": -2.164, "energy_above_hull_meV_per_atom": 0, "cohesive_energy_eV_per_atom": 5.61, "band_gap_eV": 2.93, "gap_is_direct": true, "least_direct_gap_eV": 2.93, "density_g_per_cm3": 5.79, "volume_Å3_per_atom": 15.12, "magnetic_order": "none", "formation_energy_with_spin_orbit_eV_per_atom": -2.151, "band_gap_with_spin_orbit_eV": 2.78, "least_direct_gap_with_spin_orbit_eV": 2.78, "dimensions_of_bonding": 3, "is_polar": false, "nearest_neighbours_Å": {"W–O": 1.74, "Te–O": 1.86, "K–O": 2.6}, "neighbours": {"K1": "7 O (6 at 2.60 to 2.94 and 1 at 3.50 Å) [2 more O at 3.65 to 3.74 Å]", "K2": "8 O at 2.76 to 3.11 Å [4 more O at 3.71 to 3.81 Å]", "W1": "6 O (3 at 1.76 to 1.83 and 3 at 2.05 to 2.09 Å) [WO₆ octahedron, uneven bonds, angles 80 to 102°]", "W2 and W3": "6 O at 1.74 to 2.12 Å [WO₆ octahedron, uneven bonds, angles 80 to 99°]", "Te": "3 O (1 at 1.86 and 2 at 1.90 Å) [TeO₃ trigonal pyramid]", "O1": "2 W at 1.82 and 2.05 Å (147° apart) and 1 K at 3.50 Å", "O2": "2 W at 1.85 and 2.05 Å (135° apart) and 2 K at 2.76 and 3.11 Å", "O3 and O5": "1 W at 1.75 to 1.76 Å and 2 K at 2.81 to 3.07 Å", "O4 and O12": "1 Te at 1.90 Å, 1 W at 2.08 to 2.12 Å (Te–O–W 122 to 125°) and 2 K at 2.76 to 3.06 Å", "O6": "2 W at 1.87 and 2.01 Å (147° apart) and 1 K at 2.90 Å", "O7": "1 W at 1.74 Å and 1 K at 2.60 Å", "O8": "1 Te at 1.86 Å, 1 W at 2.11 Å (Te–O–W 142°) and 1 K at 2.98 Å", "O9": "2 W at 1.83 and 2.09 Å (145° apart) and 1 K at 2.94 Å", "O10 and O11": "2 W at 1.83 to 2.03 Å (148 to 151° apart)"}, "shortest_distances_of_other_pairs_Å": {"W–W": 3.59, "K–W": 3.69, "K–K": 3.99}, "lowest_mixture_of_other_formulas": [{"formula": "K2W4O13", "space_group": "P1", "share_of_atoms": 0.528, "formation_energy_eV_per_atom": -2.369, "structure_is_from": "the Materials Project"}, {"formula": "K2W2O7", "space_group": "P2_1/c", "share_of_atoms": 0.306, "formation_energy_eV_per_atom": -2.396, "structure_is_from": "the Materials Project"}, {"formula": "TeO2", "space_group": "P4_32_12", "share_of_atoms": 0.167, "formation_energy_eV_per_atom": -1.056, "structure_is_from": "the Materials Project"}], "energy_above_that_mixture_meV_per_atom": -5}, "measured": ["Measured at an unlisted temperature: a = 7.322 Å, b = 11.669 Å, c = 14.620 Å and β = 119.63° (Goodey et al., Journal of Solid State Chemistry 175, 3, 2003; COD 1533423). The relaxed volume is 0.3% larger. In the measured cell, the relaxed fractional coordinates put every atom within 0.15 Å of its measured place.", "Measured: volume 15.08 Å³/atom (diffraction)."], "structure": {"cell": {"a": 7.306, "b": 11.76, "c": 14.555, "beta": 119.47}, "sites": [["K", "4e", 0.1251, 0.0627, 0.3805], ["K", "4e", 0.1674, 0.0454, 0.9181], ["W", "4e", 0.1693, 0.2489, 0.6605], ["W", "4e", 0.2998, 0.7415, 0.3183], ["W", "4e", 0.35, 0.7021, 0.0778], ["Te", "4e", 0.448, 0.5066, 0.6986], ["O", "4e", 0.0377, 0.7325, 0.9755], ["O", "4e", 0.0492, 0.6882, 0.3036], ["O", "4e", 0.1631, 0.1161, 0.7147], ["O", "4e", 0.1944, 0.0794, 0.1329], ["O", "4e", 0.2296, 0.6158, 0.7854], ["O", "4e", 0.2544, 0.6951, 0.186], ["O", "4e", 0.3068, 0.5574, 0.0522], ["O", "4e", 0.3395, 0.6202, 0.5962], ["O", "4e", 0.3786, 0.1973, 0.3142], ["O", "4e", 0.3998, 0.2231, 0.6457], ["O", "4e", 0.4071, 0.7378, 0.9702], ["O", "4e", 0.4308, 0.5771, 0.3695]], "relaxed_in": "r²SCAN", "before_relaxation": {"source": "a measured one from the Crystallography Open Database", "space_group": "P2_1/c", "cell": {"a": 7.322, "b": 11.669, "c": 14.62, "beta": 119.63}, "sites": [["K", "4e", 0.1315, 0.0713, 0.3887], ["K", "4e", 0.1681, 0.0474, 0.9196], ["W", "4e", 0.1679, 0.2463, 0.6586], ["W", "4e", 0.2992, 0.7433, 0.3189], ["W", "4e", 0.3523, 0.7027, 0.0789], ["Te", "4e", 0.4465, 0.5047, 0.6971], ["O", "4e", 0.0328, 0.7297, 0.9758], ["O", "4e", 0.0474, 0.6873, 0.3034], ["O", "4e", 0.1574, 0.1128, 0.7124], ["O", "4e", 0.194, 0.0796, 0.132], ["O", "4e", 0.232, 0.6135, 0.79], ["O", "4e", 0.2578, 0.695, 0.1888], ["O", "4e", 0.3102, 0.5564, 0.0552], ["O", "4e", 0.342, 0.6199, 0.597], ["O", "4e", 0.3823, 0.2007, 0.3133], ["O", "4e", 0.3984, 0.2171, 0.6434], ["O", "4e", 0.4137, 0.7375, 0.9737], ["O", "4e", 0.4334, 0.5777, 0.3714]]}}, "notes_on_the_results": {"notes": ["Through its 6 O, each W shares corners with 4 W (W–O–W 135 to 151°) and 1 Te. Through its 3 O, Te shares corners with 3 W. That count leaves out K.", "Started from a learned potential's guess instead, DFT ends with 12 of the 72 atoms over 0.15 Å from the places that are given, by up to 0.24 Å for W. That is 15 meV lower for all 72 atoms together, though on another k-mesh.", "Another structure of this formula, one from the Materials Project in space group Pnma, is level with the crystal, and has nearly the same volume.", "The relaxed crystal is itself among the listed phases, one from the Materials Project, and the Materials Project or the COD lists a sample in its space group.", "No moments survive from a start with parallel spins.", "The band gap is direct, at Γ.", "Its band edges weren't searched for again with spin–orbit coupling, so its gap with that may be too wide."]}, "run_times": {"relaxation_and_ground_state": ["The learned potential PET-MAD, first guess at the structure, which DFT may not use (72 atoms): 37 s on 4 vCPUs (AMD EPYC).", "Our DFT code, r²SCAN single point, 4 runs (72 atoms): from 11 s (8 k-points) to 77 s (8 k-points, spin-polarised) on 16 vCPUs, summing to 2.4 min.", "Our DFT code, r²SCAN relaxation, 4 runs (72 atoms): from 33 s (8 k-points, 5 steps) to 93 s (8 k-points, 18 steps) on 16 vCPUs (Intel Xeon), summing to 3.9 min.", "Our DFT code, r²SCAN single point with band energies, 3 runs (72 atoms, 8 k-points): from 31 s (bands at 15 k-points) to 70 s (bands at 56 k-points) on 16 vCPUs, summing to 2.3 min.", "Our DFT code, r²SCAN+SOC single point with band energies (72 atoms, 8 k-points, bands at 13 k-points): 92 s on 16 vCPUs (Intel Xeon).", "Together these used 2.7 vCPU-hours."]}}